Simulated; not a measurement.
{"formula": "NiRh2Se4", "space_group": "C2/m", "property": "electron–phonon coupling and superconductivity", "method": {"name": "An attempt at harmonic phonons and their coupling to the electrons by linear response in r²SCAN, without spin–orbit coupling, and then at the isotropic Eliashberg equations, with an assumed μ* of 0.13, the conventional value (arXiv:cond-mat/9604124), which we take at the phonons' root mean square energy", "program": "dft", "known_error": "In our tests on 39 superconductors it gave 0.3 to 5.5 times the measured transition temperature, and typically 1.3 times, on 20 its λ was typically 1.5 times the value inferred from experiment, and a few metals that hardly superconduct, or don't, got transitions of up to 12 K."}, "notes": ["With an eighth of the points on the mesh for the Fermi surface, λ comes out within 1%, and the transition within 0.1 K. The full mesh's density of states is within 3% of the converged one. The phonons' own mesh wasn't refined. At q = (0.5, 0.5, 0), q = (0.5, 0.5, −0.5), q = (1, 0, 0) and q = (1, 0, −0.5) in the reciprocal axes of the cell that is given, where a distortion would double the primitive cell, the phonons are merely interpolated, so an instability there could be missed.", "Spin fluctuations are left out, and if they are strong here they would lower the transition, or remove it.", "The remaining notes are on the crystal's structure and ground state.", "A real form can lie above another if it is made at high pressure or temperature. DFT can also misrank two forms, as r²SCAN puts rutile above anatase, and hcp Co above bcc.", "Without a U, r²SCAN can turn an insulating sulfide or selenide with moments into a metal, as r²SCAN did GaV₄S₈ in our tests, though most such metals had no gap in HSE06 either.", "r²SCAN can give a metal moments that are too large, or that the real one lacks, and can choose the wrong order."], "caution": "Some of these results are doubtful; see the notes after them.", "structure": {"cell": {"a": 12.594, "b": 3.683, "c": 6.402, "beta": 119.86}, "sites": [["Ni", "2a", 0, 0, 0], ["Rh", "4i", 0.2603, 0, 0.2732], ["Se", "4i", 0.1263, 0, 0.4543], ["Se", "4i", 0.3699, 0, 0.0309]], "relaxed_in": "r²SCAN", "starting_structure": "a measured one from the Crystallography Open Database"}, "values": {"electron_phonon_coupling_lambda": null, "superconducting_temperature_K": null}, "ground_state": {"method": "r²SCAN", "program": "dft", "energy_above_hull_meV_per_atom": 49, "magnetic_order": "antiferromagnetic"}, "notes_on_the_results": {"notes": ["No value is given. The ground state has moments, which a run in PBEsol didn't keep, and this calculation is of the crystal without them.", "The run's numbers follow all the same. They may be far off.", "The DFT code relaxed the crystal again in r²SCAN, where its volume is 2.6% smaller and its cell's proportions change by 2%. Linear response gave its harmonic phonons and their coupling to the electrons, on a mesh that stands for a supercell 11 Å wide. The electrons' smearing of 0.4 eV, with which the phonons were calculated, can hide a weak charge-density wave. For the sums over the Fermi surface, the phonons and their coupling were interpolated onto a much denser mesh.", "Coupling: λ = 0.58, with 0.59 states per eV per atom at r²SCAN's Fermi level. The density of states is averaged over much less than 0.1 eV, and a mean over that range differs from it. The phonons that couple have a logarithmic mean of 13.4 meV and a root mean square of 15.6 meV, so λ⟨ω²⟩ = 142 meV². That product goes inversely as the mass of the atoms that move, so it weighs light atoms most, and compares the strength of scattering only between crystals of like masses. The highest phonon is 29.0 meV.", "Phonons under 12.7 meV give half of λ. By wavevector, the 45% of the zone that couples most strongly gives half. The three lowest of the 21 branches give 29%. By the atoms that move, Ni gives 0.13, Rh gives 0.16 and Se gives 0.29.", "Transition: the isotropic Eliashberg equations give 2.0 K with an assumed repulsion of μ* = 0.13 at the phonons' root mean square energy, 3.1 K with 0.10 and 1.3 K with 0.16. McMillan's formula gives 2.3 K, and Allen and Dynes's 2.3 K.", "The anisotropic equations, which let the gap vary over the Fermi surface as it can in a clean crystal, and follow the density of states away from the Fermi level, give 2.5 K. At a quarter of that temperature, the middle 90% of the states at the Fermi level have gaps of 0.22 to 0.48 meV, a spread of 75% of their mean.", "The coupling makes the electrons 1 + λ = 1.58 times as heavy, and with that their heat capacity over the temperature is γ = 15.44 mJ/(mol K²) per formula unit. The bands alone give a plasma energy of E = 3.4 eV and a Fermi speed of v = 0.37 × 10⁶ m/s, in the mean over directions. Without defects, the London penetration depth is then ħc√(1 + λ)/E = 73 nm. Mitrović's fit gives a superconducting gap of Δ = 0.313 meV for the isotropic transition, and so a coherence length of ħv/(πΔ(1 + λ)) = 154 nm.", "The remaining notes are on the crystal's structure and ground state.", "The crystal lies 49 meV per atom above another structure of this formula, one built by analogy with a form of NiRh₂S₄, in space group Fd-3m.", "A non-collinear magnetic order, of which none was calculated, is likely to be lower."]}, "run_times": {"this_property": ["r²SCAN single point (7 atoms, 72 k-points): 7 s on 4 vCPUs (AMD EPYC).", "r²SCAN single point (7 atoms, 784 k-points): 12 s on 16 vCPUs (AMD EPYC).", "r²SCAN relaxation (7 atoms, 288 k-points, 6 steps): 14 s on 16 vCPUs (AMD EPYC).", "r²SCAN DFPT electron–phonon coupling with its ground state, Boltzmann resistivity and Eliashberg equations (7 atoms, 270 k-points, 10-point q-mesh, 5,120-point fine k- and q-mesh): 69 min on 60 vCPUs (Intel Xeon).", "Together these used 69 vCPU-hours."]}}